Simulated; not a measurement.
{"formula": "FeTiF6", "space_group": "C2", "property": "electronic permittivity and Born charges", "method": {"name": "HSE06 perturbation theory, with the ions held, on the structure from r²SCAN+U (U = 2.5 eV on Fe and 1.4 eV on Ti), in its magnetic order and averaged over that order's domains", "program": "dft", "known_error": "In our tests of HSE06 on 15 magnetic insulators, beside four in which it gave no value or didn't finish, the electronic permittivity was typically 6% from the measured one, and no crystal's mean error was much over 10%, except in two compounds of Eu, whose values were 20 and 51% too high."}, "notes": ["The indices and the reflectance, at normal incidence, hold well below the gap and above the vibrations, and the polarisability is by Clausius and Mossotti's relation. A single permittivity is a mean over directions, and the single index and the reflectance follow from the mean electronic permittivity. The principal indices are listed lowest first, and the birefringence is their spread.", "Tensors have x along a and y in the plane of a and b, and a Born tensor is that of the atom at its site's listed position, with a row for each direction of the field. An element's sites are numbered in the structure's order.", "The structure's stability wasn't tested in HSE06.", "The remaining notes are on the crystal's structure and ground state.", "In our tests on five chlorides and bromides, the gap in r²SCAN with a U was up to 1.5 eV too narrow. We have tested no fluoride, whose gap may be several eV too narrow.", "r²SCAN+U can choose the wrong magnetic order, or give one to a crystal that really has none.", "With a U, an order of the d orbitals can distort a crystal far more than it really does."], "caution": "The crystal's structure or ground state is in some doubt; see the notes after the results.", "structure": {"cell": {"a": 4.969, "b": 8.768, "c": 9.358, "beta": 90.26}, "sites": [["Fe", "2a", 0, 0, 0], ["Fe", "2b", 0, 0.3401, 0.5], ["Ti", "4c", 0.008, 0.6717, 0.2507], ["F", "4c", 0.1211, 0.5123, 0.6328], ["F", "4c", 0.1411, 0.8278, 0.135], ["F", "4c", 0.1641, 0.8128, 0.6327], ["F", "4c", 0.1836, 0.1828, 0.6314], ["F", "4c", 0.1865, 0.5256, 0.1341], ["F", "4c", 0.2062, 0.1552, 0.1328]], "relaxed_in": "r²SCAN+U (U = 2.5 eV on Fe and 1.4 eV on Ti)", "starting_structure": "a calculated one from the Alexandria database"}, "values": {"electronic_permittivity": 2.62, "refractive_index": 1.62, "principal_refractive_indices": [1.601, 1.613, 1.637], "birefringence": 0.036, "reflectance_below_the_gap": 0.056, "electronic_polarisability_Å3_per_formula_unit": 8.52, "electronic_permittivity_tensor": [[2.6, 0, 0.01], [0, 2.56, 0], [0.01, 0, 2.68]], "born_charges_e": [{"site": "Fe1", "mean": 2.6, "tensor": [[2.62, 0, -0.22], [0, 2.4, 0], [-0.17, 0, 2.8]]}, {"site": "Fe2", "mean": 2.46, "tensor": [[2.12, 0, 0.1], [0, 2.48, 0], [0.12, 0, 2.77]]}, {"site": "Ti", "mean": 4.93, "tensor": [[5.1, -0.18, 0.01], [0.42, 4.76, 0.04], [-0.02, -0.07, 4.94]]}, {"site": "F1", "mean": -1.24, "tensor": [[-0.67, 0.63, 0.44], [0.24, -1.69, -0.83], [0.15, -0.88, -1.35]]}, {"site": "F2", "mean": -1.24, "tensor": [[-0.78, -0.2, 0.18], [-0.24, -1.67, 0.82], [0.2, 0.81, -1.26]]}, {"site": "F3", "mean": -1.17, "tensor": [[-1.11, -0.52, 0.67], [-0.47, -1.15, 0.54], [0.59, 0.54, -1.24]]}, {"site": "F4", "mean": -1.33, "tensor": [[-1.96, 0.49, -1.19], [0.29, -0.77, 0.26], [-0.76, 0.23, -1.26]]}, {"site": "F5", "mean": -1.29, "tensor": [[-1.36, 0.53, 0.7], [0.56, -1.2, -0.64], [0.66, -0.54, -1.32]]}, {"site": "F6", "mean": -1.21, "tensor": [[-1.6, -0.27, -0.75], [-0.34, -0.73, -0.32], [-0.79, -0.26, -1.3]]}]}, "ground_state": {"method": "r²SCAN+U", "program": "dft", "energy_above_hull_meV_per_atom": 9, "magnetic_order": "antiferromagnetic"}, "notes_on_the_results": {"notes": ["The remaining notes are on the crystal's structure and ground state.", "The crystal's relaxation began in space group P-31c with 16 atoms in the primitive cell, and didn't keep that symmetry.", "The crystal lies 9 meV per atom above another structure of this formula, one from our own calculations in space group P-1."]}, "run_times": {"this_property": ["HSE06 single point (32 atoms, 12 k-points, spin-polarised): 43 min on 16 vCPUs (Intel Xeon).", "HSE06 DFPT permittivity and Born charges with their ground state (32 atoms, 12 k-points, spin-polarised): 1.9 h on 32 vCPUs (Intel Xeon).", "Together these used 74 vCPU-hours."]}}